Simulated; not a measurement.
{"formula": "Li4SrN2", "space_group": "I4_1/amd", "property": "electronic permittivity and Born charges", "method": {"name": "HSE06 perturbation theory, with the ions held, on the structure from r²SCAN", "program": "dft", "known_error": "In our tests of HSE06 on 19 crystals without moments, the electronic permittivity was typically 2% from the measured one, and at worst 35% too low."}, "notes": ["Those differ slightly, which adds to the error of any difference between the runs, and can by itself fail a check.", "The indices and the reflectance, at normal incidence, hold well below the gap and above the vibrations, and the polarisability is by Clausius and Mossotti's relation. A single permittivity is a mean over directions, and the single index and the reflectance follow from the mean electronic permittivity. The principal indices are listed lowest first, and the birefringence is their spread.", "Tensors have x along a and y in the plane of a and b, and a Born tensor is that of the atom at its site's listed position, with a row for each direction of the field. An element's sites are numbered in the structure's order.", "The structure's stability wasn't tested in HSE06.", "The remaining notes are on the crystal's structure and ground state.", "The gap in r²SCAN is typically 20 to 30% too narrow, by our tests."], "caution": "Some of these results are doubtful; see the notes after them.", "structure": {"origin_choice": 2, "cell": {"a": 3.797, "c": 26.859}, "sites": [["Li", "8e", 0, 0.25, 0.3029], ["Li", "8e", 0, 0.25, 0.7711], ["Sr", "4a", 0, 0.75, 0.125], ["N", "8e", 0, 0.25, 0.0567]], "relaxed_in": "r²SCAN", "starting_structure": "a calculated one from the Materials Project"}, "values": {"electronic_permittivity": 5.12, "refractive_index": 2.26, "principal_refractive_indices": [2.226, 2.226, 2.337], "birefringence": 0.111, "reflectance_below_the_gap": 0.15, "electronic_polarisability_Å3_per_formula_unit": 13.4, "electronic_permittivity_tensor": [[4.95, 0, 0], [0, 4.95, 0], [0, 0, 5.46]], "born_charges_e": [{"site": "Li1", "mean": 0.88, "tensor": [[0.77, 0, 0], [0, 1.01, 0], [0, 0, 0.85]]}, {"site": "Li2", "mean": 0.79, "tensor": [[0.92, 0, 0], [0, 0.43, 0], [0, 0, 1.01]]}, {"site": "Sr", "mean": 1.92, "tensor": [[1.81, 0, 0], [0, 1.81, 0], [0, 0, 2.15]]}, {"site": "N", "mean": -2.62, "tensor": [[-2.17, 0, 0], [0, -2.77, 0], [0, 0, -2.93]]}]}, "ground_state": {"method": "r²SCAN", "program": "dft", "energy_above_hull_meV_per_atom": 0, "magnetic_order": "none"}, "notes_on_the_results": {"notes": ["The field's k-mesh was a little too coarse. So HSE06's response is corrected by two thirds of the change that r²SCAN shows from that mesh to a converged one, since HSE06's electronic permittivity changed by about that share in our tests. Uncorrected, the mean electronic permittivity is 5.03.", "Where the gap without exact exchange is narrow or closed, as it is here, HSE06's electronic permittivity can be far off."]}, "run_times": {"this_property": ["HSE06 single point (14 atoms, 25 k-points): 6 s on 16 vCPUs (AMD EPYC).", "HSE06 DFPT permittivity and Born charges with their ground state (14 atoms, 25 k-points): 4.2 min on 16 vCPUs (AMD EPYC).", "r²SCAN DFPT permittivity and Born charges with their ground state (14 atoms, 25 k-points): 30 s on 4 vCPUs (AMD EPYC).", "r²SCAN DFPT permittivity and Born charges with their ground state (14 atoms, 81 k-points, further k-points of its own for the field's response): 14 s on 16 vCPUs (AMD EPYC).", "Together these used 74 vCPU-minutes."]}}